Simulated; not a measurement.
{"formula": "Ti6MnBi2", "space_group": "P-62m", "property": "electric field gradients and quadrupole couplings", "method": {"name": "r²SCAN", "program": "dft", "known_error": "In our tests on 74 crystals, none a known magnet or with a U, 83 quadrupole couplings lay typically 10% from the measured ones, but small ones can be far off, and in four salts with nearly degenerate d orbitals Fe's Mössbauer splittings were mostly 1.6 to 3 times too large."}, "notes": ["The gradients are for atoms at rest. Vzz is the tensor's principal value of largest size. A coupling is the size of eQVzz/h, for the isotope's tabulated quadrupole moment Q (Stone, IAEA, INDC(NDS)-0833, 2021, and for Bi arXiv:2503.19488). A site's number counts its element's sites in the structure's order. The gradients are calculated with harder PAW data than usual, which can change the gradients at elements other than Bi by about a tenth.", "Spin–orbit coupling is left out, which can move the gradients at and beside Bi. In our tests it moved some heavy elements' by next to nothing, and Bi's in Bi₂Se₃ by over half.", "The remaining notes are on the crystal's structure and ground state.", "A non-collinear magnetic order, of which none was calculated, may be lower.", "r²SCAN can give a metal moments that are too large, or that the real one lacks, and can choose the wrong order."], "caution": "Some of these results are doubtful; see the notes after them.", "values": {"sites": {"Ti1": {"Vzz_1e21_V_per_m2": -3.46, "asymmetry": 0.78, "isotope": "49Ti", "quadrupole_coupling_size_MHz": 20.7, "highest_NQR_line_MHz": 4.14}, "Ti2": {"Vzz_1e21_V_per_m2": -1.14, "asymmetry": 0.19, "isotope": "49Ti", "quadrupole_coupling_size_MHz": 6.8, "highest_NQR_line_MHz": 1.45}, "Mn": {"Vzz_1e21_V_per_m2": 3.22, "asymmetry": 0.06, "isotope": "55Mn", "quadrupole_coupling_size_MHz": 25.7, "highest_NQR_line_MHz": 7.69}, "Bi": {"Vzz_1e21_V_per_m2": 15.0, "asymmetry": 0.06, "Vzz_axis": "along c", "isotope": "209Bi", "quadrupole_coupling_size_MHz": 153, "highest_NQR_line_MHz": 25.5}}}, "structure": {"cell": {"a": 7.391, "c": 3.549}, "sites": [["Ti", "3f", 0.3753, 0, 0], ["Ti", "3g", 0.7661, 0, 0.5], ["Mn", "1a", 0, 0, 0], ["Bi", "2d", "1/3", "2/3", 0.5]], "relaxed_in": "r²SCAN", "starting_structure": "a calculated one from the Open Quantum Materials Database"}, "ground_state": {"method": "r²SCAN", "program": "dft", "energy_above_hull_meV_per_atom": 77, "magnetic_order": "antiferromagnetic"}, "notes_on_the_results": {"notes": ["By Löwdin's projections, Bi's p orbital along the axis of Vzz holds 1.24 electrons, and the two across it 1.34 each on average. These counts move charge from anions to cations, so they compare only between sites with like neighbours, and to about 0.03 electron. In our tests an imbalance of under 0.2 electron followed the gradient poorly.", "At Ti1, Ti2 and Mn, a coarser mesh of k-points may change the gradient by up to a quarter, or by 0.04 × 10²¹ V/m² where it is small.", "The gradients are those of the magnetic state, whose order, uneven filling of the orbitals or slight distortion can give a site a gradient or an asymmetry that the structure's symmetry forbids. Where it makes a site's atoms differ, the largest is given. Vzz runs from −3.46 to −3.30 at Ti1 and from −1.14 to −1.04 at Ti2. An NQR line leaves out the hyperfine field of that order, which would split it.", "The remaining notes are on the crystal's structure and ground state.", "In its magnetic order, a distortion shifts atoms by up to 0.01 Å, which is averaged out in the structure that is given."]}, "run_times": {"this_property": ["r²SCAN single point with electric field gradients, 2 runs (18 atoms, spin-polarised, 800 eV cutoff): 8.1 min (264 k-points) and 8.9 min (560 k-points) on 16 vCPUs.", "r²SCAN single point (18 atoms, 264 k-points, spin-polarised): 1.8 min on 16 vCPUs (AMD EPYC).", "Together these used 5.0 vCPU-hours."]}}